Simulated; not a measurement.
{"formula": "Sr2PdZn3Ge4", "space_group": "P-4m2", "property": "electric field gradients and quadrupole couplings", "method": {"name": "r²SCAN", "program": "our DFT code", "known_error": "In our tests on 74 crystals, 83 quadrupole couplings of various elements lay typically 10% from the measured ones, and within 25% four times in five, though small ones can be far off."}, "notes": ["The gradients are for atoms at rest. Vzz is the tensor's principal value of largest size. A coupling is the size of eQVzz/h, for the isotope's tabulated quadrupole moment Q (Stone, IAEA, INDC(NDS)-0833, 2021). A site's number counts its element's sites in the structure's order.", "The gradient at Pd is what is left of large parts that cancel. In our repeats of gradients over 0.3 × 10²¹ V/m² that passed our other checks, our DFT code's and VASP's sizes differed by over a quarter at 3 of 36 sites of Pd and 12 of 55 of Pt."], "caution": "Some of these results are doubtful; see the notes after them.", "structure": {"cell": {"a": 4.39, "c": 10.441}, "sites": [["Sr", "2g", 0, 0.5, 0.2479], ["Pd", "1a", 0, 0, 0], ["Zn", "1b", 0.5, 0.5, 0], ["Zn", "2g", 0, 0.5, 0.6328], ["Ge", "1c", 0.5, 0.5, 0.5], ["Ge", "1d", 0, 0, 0.5], ["Ge", "2g", 0, 0.5, 0.8731]], "relaxed_in": "r²SCAN", "starting_structure": "a calculated one from the Alexandria database"}, "values": {"sites": {"Sr": {"Vzz_1e21_V_per_m2": -1.36, "asymmetry": 0.32, "isotope": "87Sr", "quadrupole_coupling_size_MHz": 10.0, "highest_NQR_line_MHz": 1.66}, "Pd": {"Vzz_1e21_V_per_m2": 0.41, "asymmetry": 0.0, "isotope": "105Pd", "quadrupole_coupling_size_MHz": 6.62, "highest_NQR_line_MHz": 1.99}, "Zn1": {"Vzz_1e21_V_per_m2": -1.0, "asymmetry": 0.0, "Vzz_axis": "along c", "isotope": "67Zn", "quadrupole_coupling_size_MHz": 2.96, "highest_NQR_line_MHz": 0.887}, "Zn2": {"Vzz_1e21_V_per_m2": -1.74, "asymmetry": 0.04, "Vzz_axis": "along c (towards a neighbouring Ge)", "isotope": "67Zn", "quadrupole_coupling_size_MHz": 5.13, "highest_NQR_line_MHz": 1.54}, "Ge1": {"Vzz_1e21_V_per_m2": -12.9, "asymmetry": 0.0, "isotope": "73Ge", "quadrupole_coupling_size_MHz": 61.2, "highest_NQR_line_MHz": 10.2}, "Ge2": {"Vzz_1e21_V_per_m2": -11.3, "asymmetry": 0.0, "isotope": "73Ge", "quadrupole_coupling_size_MHz": 53.7, "highest_NQR_line_MHz": 8.94}, "Ge3": {"Vzz_1e21_V_per_m2": 1.53, "asymmetry": 0.21, "isotope": "73Ge", "quadrupole_coupling_size_MHz": 7.23, "highest_NQR_line_MHz": 1.2}}}, "ground_state": {"method": "r²SCAN", "program": "our DFT code", "energy_above_hull_meV_per_atom": 35, "magnetic_order": "none"}, "notes_on_the_results": {"notes": ["At Zn1, a coarser mesh of k-points changes the gradient by 7%.", "At Sr, Pd, Ge1, Ge2 and Ge3, a coarser mesh of k-points may change the gradient by up to a quarter, or by 0.04 × 10²¹ V/m² where it is small."]}, "run_times": {"this_property": ["Our DFT code, r²SCAN single point with electric field gradients, 2 runs (10 atoms): 17 s (968 k-points) and 28 s (1,960 k-points) on 16 vCPUs (AMD EPYC)."]}}